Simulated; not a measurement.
{"formula": "C16H28Mg3N2O24", "space_group": "P-1", "property": "band gap", "method": {"name": "HSE06, without phonons or spin–orbit coupling, but for the values that name the coupling", "program": "dft", "known_error": "In our tests on crystals other than halides to which it gave 4 to 6 eV, HSE06 missed 14 measured band gaps by 0.4 eV on average, nearly always too narrow, and 28 edges of absorption by as much, either way."}, "notes": ["Coordinates of k are in the reciprocal axes of the conventional cell."], "structure": {"cell": {"a": 7.123, "b": 8.899, "c": 10.916, "alpha": 74.49, "beta": 74.66, "gamma": 78.29}, "sites": [["N", "2i", 0.2807, 0.3795, 0.3238], ["H", "2i", 0.041, 0.0025, 0.7494], ["H", "2i", 0.0664, 0.7412, 0.7033], ["H", "2i", 0.0886, 0.6865, 0.995], ["H", "2i", 0.0908, 0.8644, 0.5704], ["H", "2i", 0.1093, 0.1566, 0.7581], ["H", "2i", 0.1233, 0.2495, 0.036], ["H", "2i", 0.2401, 0.5396, 0.8403], ["H", "2i", 0.2255, 0.4818, 0.7201], ["H", "2i", 0.2861, 0.6026, 0.5256], ["H", "2i", 0.3419, 0.9578, 0.0557], ["H", "2i", 0.3412, 0.7226, 0.1096], ["H", "2i", 0.355, 0.7921, 0.6929], ["H", "2i", 0.349, 0.9739, 0.6295], ["H", "2i", 0.3962, 0.986, 0.9015], ["Mg", "1a", 0, 0, 0], ["Mg", "2i", 0.294, 0.1367, 0.3227], ["C", "2i", 0.2538, 0.2831, 0.5517], ["C", "2i", 0.2766, 0.4185, 0.434], ["C", "2i", 0.2877, 0.4244, 0.0984], ["C", "2i", 0.2912, 0.5709, 0.4357], ["C", "2i", 0.2998, 0.4862, 0.2116], ["C", "2i", 0.3163, 0.6827, 0.318], ["C", "2i", 0.3224, 0.64, 0.2032], ["C", "2i", 0.3271, 0.8484, 0.3182], ["O", "2i", 0.007, 0.8454, 0.6587], ["O", "2i", 0.0185, 0.2251, 0.0047], ["O", "2i", 0.0221, 0.0764, 0.8043], ["O", "2i", 0.2228, 0.5769, 0.7501], ["O", "2i", 0.2369, 0.3077, 0.6622], ["O", "2i", 0.2514, 0.1514, 0.5286], ["O", "2i", 0.2699, 0.5219, 0.9942], ["O", "2i", 0.2795, 0.8907, 0.4253], ["O", "2i", 0.2894, 0.2773, 0.1213], ["O", "2i", 0.2979, 0.9524, 0.9797], ["O", "2i", 0.3775, 0.9471, 0.2127], ["O", "2i", 0.4087, 0.885, 0.6896]], "relaxed_in": "r²SCAN+rVV10", "starting_structure": "a measured one from the Crystallography Open Database"}, "values": {"band_gap_eV": 4.48, "gap_type": "direct", "valence_top_at": "zone-boundary point k = (0, 0, 0.5)", "conduction_bottom_at": "zone-boundary point k = (0, 0, 0.5)", "least_direct_gap_eV": 4.48, "band_gap_with_spin_orbit_eV": 4.48}, "ground_state": {"method": "r²SCAN+rVV10", "program": "dft", "energy_above_hull_meV_per_atom": 93, "band_gap_eV": 3.41, "magnetic_order": "none"}, "notes_on_the_results": {"notes": ["Spin–orbit coupling doesn't change the gap in r²SCAN on this structure, and so is taken not to change HSE06's."]}, "run_times": {"this_property": ["HSE06 single point with band energies (73 atoms, 12 k-points, bands at 7 k-points): 32 s on 32 vCPUs (AMD EPYC).", "r²SCAN single point, 2 runs (73 atoms): 10 s (18 k-points) and 32 s (72 k-points) on 16 vCPUs (AMD EPYC).", "r²SCAN single point with band energies, 3 runs (73 atoms, 18 k-points): from 15 s (bands at 15 k-points) to 38 s (bands at 76 k-points) on 16 vCPUs (AMD EPYC), summing to 86 s.", "r²SCAN+SOC single point with band energies (73 atoms, 18 k-points, with a search for the band edges over many further k-points): 40 s on 16 vCPUs (AMD EPYC).", "Together these used 62 vCPU-minutes.", "Of these, the runs added for a study of the band edges with spin–orbit coupling (methods run: r²SCAN, r²SCAN+SOC) used 45 vCPU-minutes.", "A calculation may also rest on runs that weren't added for it."]}}